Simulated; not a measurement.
{"property": "core-level binding energies and their shifts (XPS)", "molecule": "ScCp3", "molecule_name": "tris(cyclopentadienyl)scandium", "structure_from": "One conformer of a single free molecule, which r²SCAN+rVV10 in our DFT code relaxed from the learned potential OrbMol's. Some such vapours are largely dimers, and some of these compounds may never have been made.", "series": ["Core levels of the compounds MCp3, as free molecules, changing the central atom M"], "definition": "A binding energy is the energy that takes one electron out of that atom's core shell, with the other electrons relaxed and the nuclei held, as in the main line of an X-ray photoelectron spectrum (XPS). It counts from the vacuum level. A shift is this line less the other, so that a positive one is a higher binding energy. Its initial-state part is the change in the depth of the shell's Kohn–Sham level without a hole, and its final-state part is the rest, which is negative where the hole is better screened. Satellites, multiplets and vibrations are left out.", "method": "Plane-wave PAW DFT in VASP 6.6.1, in r²SCAN, HSE06, RPBE and PBEsol, all on that one structure, with a cutoff of 450 eV, real-space projectors, Gaussian smearing of 0.05 eV and a cube 17 Å wide, with the Coulomb kernel cut off. The PAW files are Sc_sv, C and H. Each energy is the difference of two self-consistent total energies, with and without the hole (ΔSCF). The hole is spherical and has no spin, and the rest of the core is frozen. The runs have no spin. The electron leaves the molecule. With a hole the bands' fillings are held, with few or no empty bands, so VASP's warnings of too few bands and of their order are expected. The energy is minimised until a step gains under 3 meV, or for at most 40 steps (twice, if those still gain over 30), in PBEsol from the ground state's orbitals, and then in each other functional from the last one's. That aims at the state which grows out of the ground state, though where the hole pulls an empty level down, electrons can drift into it. Charges are Bader's, from critic2, and count the hole's own. They're only a rough guide to a shift, since a hole makes its atom's basin swell, and the border between two atoms of one element moves easily.", "scale": "The calculation gives only differences, so each functional is made to match one measured line of each element, which no shift depends on: Sc 2p3/2 at 398.3 eV from the Fermi level in scandium (as given by NIST Technical Note 1289), with HSE06 made to match r²SCAN on ScCp3 gas instead; C 1s at 290.84 eV in CH4 gas (as given by Wang and Chong, 2025). ", "known_errors": "Our lab check was on free molecules. r²SCAN missed 90 measured shifts between two gases or two atoms of one by 0.14 eV on average, or 7% of their mean size (HSE06 by 0.16 eV, RPBE by 0.21 eV and PBEsol by 0.17 eV), and by 0.8 at most, and had the right sign in 86 of the 86 of 0.2 eV or more. That met our own marks. It didn't cover all of this molecule's elements. A transition metal's own line in a compound is less sure: r²SCAN missed 6 measured shifts of Ti, Cr, Fe and Co between gases by 0.45 eV on average, or 18% (HSE06 by 0.30 eV). The scale of Sc is set in a metallic crystal, and carries over to other materials less well. On such scales r²SCAN's binding energies of gases were off from measurements by -0.1 to +0.1 eV for Sn, -1.2 to -0.3 eV for Ti, -1.1 to -0.3 eV for Cr, +0.3 to +0.4 eV for Fe and +0.2 to +0.9 eV for Co (at most 0.3%), and no other element was tested. A distance between such a line and another element's has that error too, and shifts between like compounds should be surer. On the molecules by which we chose the PAW files, r²SCAN's shifts differed on average from those of all-electron PySCF, whose whole core relaxes, by 0.06 eV for Sc (3%; 3 molecules; 0.05 eV in the final-state part alone) and 0.05 eV for C (1%; 10 molecules; 0.03 eV in the final-state part alone). A line also depends on its structure: bonds 0.02 Å shorter moved one molecule's Hf 4f by 0.22 eV.", "lines": [{"line": "Sc 2p3/2", "atom": "Sc1", "which_is": "Sc bonded to 15 C", "atoms_like_it_with_itself": 1, "bond_lengths_ang": {"C": "2.52 to 2.65"}, "binding_energy_eV": {"r²SCAN": 405.74, "HSE06": 405.74, "RPBE": 405.54, "PBEsol": 405.62}, "in_r²SCAN": {"bader_charge_without_and_with_the_hole_e": [1.79, 1.62]}}, {"line": "C 1s", "atom": "C2", "which_is": "C bonded to H, 2 C and Sc", "atoms_like_it_with_itself": 15, "bond_lengths_ang": {"H": [1.08], "C": [1.41, 1.42], "Sc": [2.52]}, "binding_energy_eV": {"r²SCAN": 289.58, "HSE06": 289.64, "RPBE": 289.49, "PBEsol": 289.69}, "shifts": [{"from": "free CH4's C bonded to 4 H", "eV": {"r²SCAN": -1.26, "HSE06": -1.2, "RPBE": -1.35, "PBEsol": -1.15}, "initial-state_part_in_r²SCAN_eV": 0.49, "final-state_part_in_r²SCAN_eV": -1.75}], "in_r²SCAN": {"bader_charge_without_and_with_the_hole_e": [-0.18, -1.26], "range_of_the_like_atoms'_initial-state_shifts_from_this_one_eV": [-0.03, 0.09]}}], "agreement_of_the_functionals": {"shifts_whose_sign_they_agree_on": 1, "shifts_whose_sign_they_disagree_on": 0, "their_mean_span": "0.21 eV, or 16% of the shifts' mean size"}, "structure": {"about": "In Å. The atoms with lines are numbered.", "atoms": ["Sc1 0.00 0.00 0.00", "C2 -0.83 0.54 2.32", "C 0.58 0.51 2.40", "C 1.08 1.63 1.69", "C -0.02 2.36 1.21", "C -1.20 1.67 1.56", "H 1.17 -0.22 2.92", "H 2.12 1.89 1.57", "H 0.03 3.26 0.61", "H -2.21 1.98 1.32", "H -1.51 -0.17 2.77", "C 1.06 -2.25 0.68", "C 0.70 -2.32 -0.69", "C -0.70 -2.30 -0.77", "C -1.21 -2.21 0.55", "C -0.13 -2.23 1.44", "H 2.07 -2.26 1.08", "H 1.39 -2.40 -1.51", "H -1.29 -2.35 -1.67", "H -2.26 -2.18 0.82", "H -0.19 -2.16 2.51", "C 0.83 1.77 -1.59", "C 1.28 0.56 -2.17", "C 0.15 -0.14 -2.64", "C -1.00 0.60 -2.30", "C -0.58 1.80 -1.67", "H 1.46 2.54 -1.18", "H 2.31 0.25 -2.27", "H 0.16 -1.10 -3.13", "H -2.02 0.32 -2.52", "H -1.23 2.59 -1.33"]}, "run_times": ["the ground state of a molecule in VASP, in PBEsol and then RPBE and then r²SCAN and then HSE06 (31 atoms): 324 s on 16 vCPUs (Intel Xeon).", "a core hole of a molecule in VASP, in PBEsol and then RPBE and then r²SCAN and then HSE06, 2 runs (31 atoms): 258 to 271 s each on 16 vCPUs (AMD EPYC)."]}